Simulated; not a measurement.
{"formula": "MnScO3", "space_group": "P2_1/c", "property": "effective masses", "method": {"name": "r²SCAN+U without spin–orbit coupling or phonons, as the bare bands' conductivity masses, averaged over each edge's carriers at 300 K", "program": "The DFT code and BoltzTraP2 26.3.1"}, "notes": ["A carrier's mass is the harmonic mean over directions.", "The distance to the next band is the least at one k-point, among the states within 0.1 eV of the edge.", "A density-of-states mass is that of one band with both spins which would hold as many carriers.", "The moments are held in their order, which a real crystal may have lost at 300 K. Another order, even of nearly the same energy, can halve or double a heavy mass.", "These masses can depend strongly on the U, and with the same U two codes differed by a quarter in one of our tests. Real carriers in such a crystal may hop as small polarons, which are left out.", "Coordinates of k are in the reciprocal axes of the conventional cell.", "The remaining notes are on the crystal's structure and ground state.", "A real form can lie above another if it is made at high pressure or temperature. DFT can also misrank two forms, as r²SCAN puts rutile above anatase, and hcp Co above bcc.", "In our tests on oxides, the gap in r²SCAN with a U missed measured ones by 0.5 eV on average, and was about as often too wide as too narrow.", "r²SCAN+U can choose the wrong magnetic order, or give one to a crystal that really has none."], "caution": "Some of these results are doubtful; see the notes after them.", "values": {"electron_mass_mₑ": 2.1, "electron_masses_by_direction_mₑ": {"along b": 1.1, "at 4° from a": 2.1, "at 4° from the normal to the ab plane": 9.7}, "electron_density_of_states_mass_mₑ": 3.9, "effective_density_of_conduction_states_at_300_K_per_cm3": 1.9e+20, "conduction_bottom_at": "zone-boundary point k = (0.5, 0.5, 0)", "distance_to_the_next_conduction_band_of_its_spin_eV": 0.0, "distance_to_the_conduction_bottom_of_the_other_spin_eV": 1.66, "hole_mass_mₑ": 5.3, "hole_masses_by_direction_mₑ": {"at 2° from a": 2.0, "along b": 20, "at 2° from the normal to the ab plane": 43}, "hole_density_of_states_mass_mₑ": 7.2, "effective_density_of_valence_states_at_300_K_per_cm3": 4.9e+20, "valence_top_at": "zone-boundary point k = (0.5, 0, 0)", "distance_to_the_next_valence_band_of_its_spin_eV": 0.0, "distance_to_the_valence_top_of_the_other_spin_eV": 1.6}, "structure": {"cell": {"a": 5.058, "b": 5.372, "c": 8.958, "beta": 120.02}, "sites": [["Mn", "2a", 0, 0, 0], ["Mn", "2d", 0.5, 0, 0.5], ["Sc", "4e", 0.205, 0.0726, 0.73], ["O", "4e", 0.1299, 0.1879, 0.4485], ["O", "4e", 0.197, 0.6804, 0.4016], ["O", "4e", 0.4239, 0.0758, 0.2732]], "relaxed_in": "r²SCAN+U (U = 1.7 eV on Mn)", "starting_structure": "a calculated one from the Materials Project"}, "ground_state": {"method": "r²SCAN+U", "program": "dft", "energy_above_hull_meV_per_atom": 51, "magnetic_order": "ferromagnetic", "kind_of_order_is_decided_in_this_method": false}, "notes_on_the_results": {"notes": ["Two bands of one spin meet at the conduction bottom.", "The gap of these bands, 1.02 eV, is well under HSE06's, 2.45, but HSE06 can overstate the gaps of such compounds, so either may be the nearer.", "The remaining notes are on the crystal's structure and ground state.", "The crystal lies 51 meV per atom above another structure of this formula, one from the Materials Project in space group P6_3cm.", "The magnetic order is undecided, since the lowest states are too close to rank with confidence.", "The gap depends on the order: in r²SCAN+U and on the same k-points, another state, with opposed spins and no net moment, has a gap that is 0.35 eV wider."], "on_the_method": {"known_error": "We have no test on magnets or on bands as narrow as its holes', whose masses depend strongly on the functional and the U, and whose real carriers often hop as small polarons."}}, "run_times": {"this_property": ["r²SCAN+U single point with band energies, 6 runs (20 atoms, 200 k-points, spin-polarised): from 19 s (bands at 2 k-points) to 54 s (bands at 320 k-points) on 16 vCPUs (AMD EPYC), summing to 3.5 min.", "BoltzTraP2, band interpolation and Boltzmann transport (20 atoms, 4 bands, 587 irreducible k-points): 7 s on 4 vCPUs (AMD EPYC).", "Together these used 57 vCPU-minutes."]}}